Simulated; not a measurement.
{"formula": "K3Ag2F7", "space_group": "Ccce", "property": "surface energy and work function", "of": {"face": "(0 1 0)", "termination": "F, with K at 0.36 Å beneath it as cut"}, "method": {"name": "r²SCAN on a slab", "program": "dft", "known_error": "In our r²SCAN tests, work functions were 0.2 eV too low on average and up to 0.7 (37 faces of 16 crystals), and five elements' mean surface energies within 21% of measurement; compounds' are untested."}, "notes": ["The surface stress is rough: in our test on one face of a metal, it went from 0.8 to 1.9 N/m with the mesh and the thickness.", "The cut breaks 10.7 K–F (2.55 Å) bonds per nm², for the two new faces together.", "The slab is bare and stoichiometric. A learned potential (PET-OMat) chose its cut and starting positions, from which r²SCAN relaxed it, with its middle held. A reconstruction may have been missed, and no other thickness was tried."], "caution": "Some of these results are doubtful; see the notes after them.", "values": {"surface_energy_J_per_m2": 0.26, "work_function_eV": 4.87, "tensile_surface_stress_averaged_over_directions_N_per_m": 0.4, "outer_atoms_move_out_from_slab_middle_A": {"F": -0.02}}, "structure": {"origin_choice": 2, "cell": {"a": 6.115, "b": 21.645, "c": 6.114}, "sites": [["K", "4a", 0, 0.25, 0.25], ["K", "8f", 0, 0.0671, 0.25], ["Ag", "8f", 0, 0.651, 0.25], ["F", "4b", 0, 0.25, 0.75], ["F", "8f", 0, 0.5507, 0.25], ["F", "16i", 0.2357, 0.1542, 0.0138]], "relaxed_in": "r²SCAN", "starting_structure": "a measured one from the Crystallography Open Database", "slab": {"atoms": 24, "thickness_A": 10.8, "surface_cell": {"a": 6.12, "b": 6.11, "gamma": 90.0}}}, "ground_state": {"method": "r²SCAN", "program": "dft", "energy_above_hull_meV_per_atom": 15, "magnetic_order": "none"}, "notes_on_the_results": {"notes": ["The atoms of so soft a crystal can stay where the learned potential left them, with forces under the limit, so the outer atoms' moves are unsure.", "The remaining notes are on the crystal's structure and ground state.", "By the formula's charges, there are holes on its Ag or its anions, which r²SCAN may spread too far. So the real crystal may have moments or a gap, as most other salts with such holes do in our calculations."]}, "run_times": {"this_property": ["The learned potential PET-OMat, first guess at the structure, which DFT may not use (24 atoms): 11 s on 4 vCPUs (AMD EPYC).", "The learned potential PET-OMat, screening and relaxations of candidate slabs, 5 runs: from 67 s (at most 96 atoms, 1 face) to 14 min (at most 96 atoms, 12 faces) on 16 vCPUs, summing to 24 min.", "r²SCAN relaxation in a fixed cell, 3 runs (cell with vacuum): from 64 s (24 atoms, 36 k-points, 5 steps) to 72 s (48 atoms, 24 k-points, 5 steps) on 16 vCPUs, summing to 3.5 min.", "r²SCAN single point, 6 runs: from 19 s (24 atoms, 81 k-points, cell with vacuum) to 2.4 min (48 atoms, 45 k-points, cell with vacuum) on 16 vCPUs, summing to 5.3 min.", "Together these used 8.7 vCPU-hours.", "These runs were for 3 cuts of its faces together."]}}